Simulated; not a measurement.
{"formula": "HfZn2Sn", "space_group": "P4/mmm", "property": "phonon-limited electrical resistivity", "method": {"name": "An attempt at harmonic phonons and their coupling to the electrons by linear response in PBEsol, with spin–orbit coupling, and then at the Boltzmann equation, whose result our own script scales to the converged plasma energy", "program": "dft"}, "notes": ["The second relaxation has no spin–orbit coupling.", "It's in PBEsol since we don't run r²SCAN's linear response with spin–orbit coupling.", "The remaining notes are on the crystal's structure and ground state.", "r²SCAN puts grey tin, the reference for Sn, about 0.1 eV per atom too far below white tin, the metal (against the real difference in Mehl et al., arXiv:2010.07168). So a metal's formation energy can be about 0.1 eV too high for each Sn atom, as our fit to measured intermetallics also finds, with a wide scatter. That changes its energy above the hull only where elemental Sn is a competing phase."], "caution": "Some of these results are doubtful; see the notes after them.", "structure": {"cell": {"a": 4.155, "c": 4.122}, "sites": [["Hf", "1a", 0, 0, 0], ["Zn", "2e", 0, 0.5, 0.5], ["Sn", "1c", 0.5, 0.5, 0]], "relaxed_in": "r²SCAN", "starting_structure": "a calculated one from the Alexandria database"}, "values": {"resistivity_300K_microohm_cm": null}, "ground_state": {"method": "r²SCAN", "program": "dft", "energy_above_hull_meV_per_atom": 13, "magnetic_order": "none"}, "notes_on_the_results": {"notes": ["No value is given. Its phonons are real at the calculated wavevectors but come out imaginary between them, as they do in a crystal that is nearly unstable, or on a mesh that is too coarse. One such is 1.7i meV, which may be a real instability or the interpolation's fault. There were 4 runs, in which the phonons' mesh, the k-points and the Fermi surface's mesh stood for supercells of the following widths. At 12, 37 and 82 Å, some phonons came out imaginary between the calculated wavevectors, and λ was 0.33. At 15, 30 and 119 Å, some phonons came out imaginary between the calculated wavevectors. At 17, 35 and 93 Å, some phonons came out imaginary between the calculated wavevectors, and λ was 0.32. At 20, 41 and 98 Å, some phonons came out imaginary between the calculated wavevectors. No larger mesh was tried, by our limits on a calculation's memory and time. The last run that gave numbers is the one at 17, 35 and 93 Å.", "The run's numbers follow all the same. They may be far off.", "The DFT code relaxed the crystal again in PBEsol, where its volume is 1.9% smaller. Linear response gave its harmonic phonons and their coupling to the electrons, with spin–orbit coupling, on a mesh that stands for a supercell 17 Å wide. The electrons' smearing of 0.4 eV, with which the phonons were calculated, can hide a weak charge-density wave. For the sums over the Fermi surface, the phonons and their coupling were interpolated onto a much denser mesh.", "By the Boltzmann equation, phonons give a perfect crystal 12.1 μΩ cm at 300 K, as the inverse of its mean conductivity. It is 12.0 in the plane of a and b, and 12.4 along c.", "Carriers, in PBEsol: a plasma energy of 5.70 eV, 0.33 states per eV per atom at the Fermi level, and a root mean square speed of 0.81 × 10⁶ m/s. The plasma energy is a root mean square over directions. It is 5.71 in the plane of a and b, and 5.69 along c.", "Scattering: λ = 0.32, and λ_tr = 0.34 with each collision counted by how much it turns the current. Half of λ_tr comes from phonons under 13.1 meV. The lifetime, by Drude's formula, is 12.4 fs.", "In μΩ cm, the resistivity is 1207 λ_tr over the square of the plasma energy in eV, times 0.97 for how fully 300 K excites the phonons, and times 0.98 for the rest: the current favours the states that scatter least, and the bands change within kT of the Fermi level. With only the temperature and the phonons' excitation changed, as in Ziman's formula, it rises by 0.351% per K at 300 K, and falls to 2.24 μΩ cm at 77 K, where that formula errs high. Half of the resistivity at 77 K comes from phonons under 11.6 meV.", "The mean free path, weighted by the current, is 12.3 nm. A square wire 8 nm wide along a, the best of three directions at right angles, would have 31.4 μΩ cm, if its walls scatter every electron diffusely. Wires in other directions may differ: in our two tests on cubic metals, they gave up to 7% more in NiAl, and about twice as much in ReO₃.", "By Drude's formula, the resistivity is scaled from the plasma energy on the Fermi surface's mesh to the converged one. The mean free path isn't scaled, and its change with the mesh isn't given. With an eighth of the points on the mesh for the Fermi surface, the resistivity comes out within 1%, and the wire's differs by under 1%. The full mesh's density of states is within 3% of the converged one. These numbers are from the run at 17, 35 and 93 Å. At q = (0.5, 0, 0), q = (0.5, 0, 0.5) and q = (0.5, 0.5, 0) in the reciprocal axes of the cell that is given, where a distortion would double the primitive cell, the phonons are merely interpolated, so an instability there could be missed. The usual correction of the interpolated phonons, from a finer mesh of k-points, couldn't be had, so they are interpolated plainly, which can put λ a fifth or more off."], "on_the_method": {"known_error": "In our tests on 16 heavy metals it gave 0.6 to 1.3 times the measured resistivities, and typically 0.85 times. Those runs had passed the checks that this one failed."}}, "run_times": {"this_property": ["PBEsol single point (4 atoms, 128 k-points): 5 s on 4 vCPUs (Intel Xeon).", "PBEsol relaxation, 2 runs (4 atoms): 12 s (588 k-points, 5 steps) and 26 s (2,816 k-points, 6 steps) on 4 vCPUs (Intel Xeon).", "PBEsol+SOC DFPT electron–phonon coupling with its ground state, Boltzmann resistivity and Eliashberg equations, 2 runs (4 atoms): 9.0 min (9×9×9 k-mesh, 3×3×3 q-mesh, 20×20×20 fine k- and q-mesh) and 16 min (432 k-points, 54-point q-mesh, 8,192-point fine k- and q-mesh) on 60 vCPUs (Intel Xeon).", "PBEsol+SOC DFPT electron–phonon coupling with its ground state, Boltzmann resistivity and Eliashberg equations, completed despite an imaginary phonon, 2 runs (4 atoms): 26 min (288 k-points, 36-point q-mesh, 18,432-point fine k- and q-mesh) and 51 min (10×10×10 k-mesh, 5×5×5 q-mesh, 24×24×24 fine k- and q-mesh) on 60 vCPUs (Intel Xeon).", "Together these used 102 vCPU-hours."]}}